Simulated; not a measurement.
{"formula": "KNpCl5", "space_group": "C2/c", "property": "relaxed structure and formation energy", "method": {"name": "r²SCAN+U (U = 1 eV on Np)", "program": "dft", "known_error": "On 18 oxides and halides of Np and Pu in our tests, each left out of the fit of its elements' energies, it missed measured formation enthalpies by 0.04 eV per atom on average, but, partly against estimated enthalpies, it put some halides 0.05 to 0.27 too low."}, "notes": ["A learned potential took the relaxation's first steps, and DFT finished it. No distortion of lower symmetry was looked for, except any that an order of spins or orbitals brings, so the crystal may be unstable against one.", "The values with spin–orbit coupling rest on a further run, with no atom moved and the spins started along c. All the others leave it out.", "The hull is built from a list of measured and predicted phases of these elements, in the same method. Most of those were relaxed by a learned potential and then loosely by DFT, which in a few left the potential's cell as it was.", "The energies of the metals with a U, and of O₂, F₂ and Cl₂, each have a shift that is fitted to measured formation enthalpies.", "In our tests on halides, partly against estimated enthalpies, the method favoured trivalent Np too much, by up to 0.25 eV per atom, which bears on the energy above the hull.", "A label such as Cl1 counts that element's sites, in the structure's order.", "The formation energy is relative to bcc K, Np's fitted energy and Cl₂'s fitted energy.", "Our list of phases has no other structure of this formula, so none was compared.", "The moments on neptunium are the spins alone, without the orbital moment, which opposes the spin and is usually as large or larger. The real moments on neptunium, and their order, may be quite different, or they may vanish.", "Neptunium has no stable isotope, so this crystal is radioactive.", "The formation energy isn't corrected for spin–orbit coupling.", "In our tests on NpO₂ and PuO₂, the gap in r²SCAN+U was 0.9 to 1.4 eV too narrow (against the measured gaps in McCleskey et al., J. Appl. Phys. 113, 013515, 2013).", "With spin–orbit coupling a gap in r²SCAN+U is usually too narrow, so it needn't be nearer the real one than the gap without.", "r²SCAN+U can choose the wrong magnetic order, or give one to a crystal that really has none."], "caution": "Some of these results are doubtful; see the notes after them.", "structure": {"cell": {"a": 11.981, "b": 8.342, "c": 10.616, "beta": 113.72}, "sites": [["K", "4e", 0, 0.4676, 0.25], ["Np", "4a", 0, 0, 0], ["Cl", "4e", 0, 0.0742, 0.25], ["Cl", "8f", 0.0757, 0.2906, 1], ["Cl", "8f", 0.2185, 0.1024, 0.6198]], "relaxed_in": "r²SCAN+U (U = 1 eV on Np)", "before_relaxation": {"source": "a calculated one from the Alexandria database", "space_group": "C2/c", "cell": {"a": 12.393, "b": 8.637, "c": 10.625, "beta": 114.43}, "sites": [["K", "4e", 0, 0.46, 0.25], ["Np", "4a", 0, 0, 0], ["Cl", "4e", 0, 0.0714, 0.25], ["Cl", "8f", 0.057, 0.2871, 0.9915], ["Cl", "8f", 0.2177, 0.0769, 0.619]]}}, "values": {"formation_energy_eV_per_atom": -2.134, "energy_above_hull_meV_per_atom": 27, "band_gap_eV": 2.25, "gap_is_direct": false, "least_direct_gap_eV": 2.27, "density_g_per_cm3": 3.1, "volume_Å3_per_atom": 34.69, "magnetic_order": "antiferromagnetic", "kind_of_order_is_decided_in_this_method": false, "net_moment_μB_per_formula_unit": 0.0, "band_gap_with_spin_orbit_eV": 2.13, "dimensions_of_bonding": 3, "is_polar": false, "nearest_neighbours_Å": {"Np–Cl": 2.55, "K–Cl": 3.14}, "neighbours": {"K": "7 Cl at 3.14 to 3.46 Å", "Np": "6 Cl (2 at 2.55, 2 at 2.59 and 2 at 2.73 Å) [NpCl₆ octahedron, angles 86 to 94°]", "Cl1": "2 Np at 2.73 Å (154° apart) and 1 K at 3.28 Å", "Cl2": "1 Np at 2.59 Å and 2 K at 3.16 and 3.46 Å", "Cl3": "1 Np at 2.55 Å and 1 K at 3.14 Å"}, "lowest_mixture_of_other_formulas": [{"formula": "K2NpCl6", "space_group": "P2_1/c", "share_of_atoms": 0.643, "formation_energy_eV_per_atom": -2.22, "structure_is_from": "Alexandria"}, {"formula": "NpCl4", "space_group": "C2/m", "share_of_atoms": 0.357, "formation_energy_eV_per_atom": -2.055, "structure_is_by_analogy": true}], "energy_above_that_mixture_meV_per_atom": 27}, "notes_on_the_results": {"notes": ["The lowest orders that were compared lie within 1 meV per magnetic atom of each other, so in this method the crystal would order only below about 10 K, if at all, unless other pairs of spins couple more strongly.", "Through its 6 Cl, Np shares corners with 2 Np (Np–Cl–Np 154°). That count leaves out K.", "The NpCl₄ in the mixture lies 8 meV per atom below a measured form, which is in space group I4_1/amd (COD 4031207).", "The magnetic order is undecided, since the lowest states are too close to rank with confidence.", "The gap depends on the order: in r²SCAN+U and on the same k-points, another state, with a net moment of 3.0 μB per formula unit, has a gap that is 0.16 eV narrower.", "Occupations of the f shells' natural orbitals, out of 1 for each spin, with U = 1 eV on Np: Np, majority 1.00 × 3, 0.19, 0.17, 0.10, 0.00 and minority 0.12, 0.11, 0.07, 0.04, 0.02 × 2, 0.00. These 5f orbitals are found without spin–orbit coupling, which would mix them, so the real states are combinations of them.", "The electrons with a U may settle in several states, and this is the lowest that a search found in this cell.", "The band gap is indirect, from the zone-boundary point k = (0, 0, 0.5) to the zone-boundary point k = (0.5, 0.5, −0.5). The least direct gap lies at the zone-boundary point k = (0, 0, 0.5). Here k is in the reciprocal axes of the conventional cell."]}, "run_times": {"relaxation_and_ground_state": ["The learned potential PET-OMat, first guess at the structure, which DFT may not use (14 atoms): 10 s on 4 vCPUs (AMD EPYC).", "r²SCAN+U single point, 9 runs (14 atoms): from 42 s (15 k-points, spin-polarised, light settings) to 85 s (30 k-points, spin-polarised, light settings) on 4 vCPUs (Intel Xeon), summing to 9.7 min.", "r²SCAN+U single point, 8 runs (spin-polarised): from 33 s (14 atoms, 30 k-points, light settings) to 2.5 min (14 atoms, 75 k-points) on 16 vCPUs (Intel Xeon), summing to 10 min.", "r²SCAN+U search for the lowest filling of the orbitals, 2 runs (14 atoms, 9 k-points, spin-polarised, light settings): 46 to 49 s each on 4 vCPUs (Intel Xeon).", "r²SCAN+U relaxation (14 atoms, 18 k-points, spin-polarised, 13 steps): 6.8 min on 16 vCPUs (Intel Xeon).", "r²SCAN+U single point with band energies, 3 runs (14 atoms, spin-polarised): from 47 s (16 k-points, bands at 13 k-points) to 2.1 min (75 k-points, bands at 43 k-points) on 16 vCPUs (Intel Xeon), summing to 4.0 min.", "r²SCAN+U+SOC single point with band energies, 2 runs (14 atoms, 16 k-points): 4.0 min (bands at 13 k-points) and 15 min (with a search for the band edges over many further k-points) on 16 vCPUs (Intel Xeon).", "Together these used 11 vCPU-hours."]}}